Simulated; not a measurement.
{"formula": "C4H20I8N2O4Sb2", "space_group": "P2_1/c", "property": "relaxed structure and formation energy", "method": {"name": "r²SCAN+rVV10", "program": "dft", "known_error": "On molecular and organic crystals with hydrogen in our tests, none with a Hubbard U, it put 14 formation energies 0.1 eV per atom below their measured enthalpies, and made volumes 5% too small, on average. Its competing phases and elements may have used any of our builds. Put on one zero, their energies agreed within 0.13 meV per atom in nine of ten, but about one magnetic run in fifty ended in another state."}, "notes": ["The values with spin–orbit coupling rest on a further run, with no atom moved. All the others leave it out.", "The hull is built from a list of measured and predicted phases of these elements, in the same method. Most of those were relaxed by a learned potential and then loosely by DFT, which in a few left the potential's cell as it was.", "The formation energy leaves out zero-point energy, which matters with so much hydrogen, and in our tests those of compounds rich in N–H bonds lay 0.06 to 0.19 eV per atom below their measured enthalpies.", "An organic compound can lie far above the hull and still keep, since its bonds change only over high barriers.", "The groups are judged by their atoms' distances, and leave out bonds to metals.", "A label such as H1 counts that element's sites, in the structure's order.", "Our list of phases has no other structure of this formula, so none was compared.", "The gap in r²SCAN+rVV10 is typically 20 to 30% too narrow, by our tests.", "With spin–orbit coupling a gap in r²SCAN+rVV10 is usually too narrow, so it needn't be nearer the real one than the gap without."], "caution": "Some of these results are doubtful; see the notes after them.", "structure": {"cell": {"a": 7.239, "b": 12.885, "c": 13.917, "beta": 94.2}, "sites": [["N", "4e", 0.0275, 0.0831, 0.0682], ["H", "4e", 0.0247, 0.03, 0.8279], ["H", "4e", 0.0823, 0.1739, 0.9479], ["H", "4e", 0.107, 0.6126, 0.4306], ["H", "4e", 0.1185, 0.1248, 0.1144], ["H", "4e", 0.1725, 0.5535, 0.6063], ["H", "4e", 0.2357, 0.0677, 0.9721], ["H", "4e", 0.3702, 0.2284, 0.1843], ["H", "4e", 0.3831, 0.1172, 0.2234], ["H", "4e", 0.3805, 0.6865, 0.5], ["H", "4e", 0.4323, 0.6284, 0.4105], ["Sb", "4e", 0.2587, 0.519, 0.0894], ["C", "4e", 0.0287, 0.5273, 0.6009], ["C", "4e", 0.0912, 0.0925, 0.969], ["O", "4e", 0.3461, 0.626, 0.4612], ["O", "4e", 0.3569, 0.156, 0.1642], ["I", "4e", 0.0726, 0.6222, 0.9008], ["I", "4e", 0.1215, 0.6811, 0.2039], ["I", "4e", 0.4042, 0.1519, 0.4389], ["I", "4e", 0.4341, 0.0875, 0.7587]], "relaxed_in": "r²SCAN+rVV10", "before_relaxation": {"source": "a measured one from the Crystallography Open Database", "space_group": "P2_1/c", "cell": {"a": 7.315, "b": 12.948, "c": 13.81, "beta": 94.56}, "sites": [["N", "4e", 0.0267, 0.083, 0.0678], ["H", "4e", 0.0191, 0.0309, 0.8339], ["H", "4e", 0.0844, 0.1632, 0.9484], ["H", "4e", 0.0877, 0.6085, 0.4321], ["H", "4e", 0.1004, 0.1211, 0.1091], ["H", "4e", 0.1527, 0.5536, 0.6079], ["H", "4e", 0.2158, 0.0687, 0.9695], ["H", "4e", 0.372, 0.2239, 0.176], ["H", "4e", 0.383, 0.132, 0.2201], ["H", "4e", 0.397, 0.67, 0.499], ["H", "4e", 0.41, 0.626, 0.412], ["Sb", "4e", 0.2604, 0.5203, 0.0901], ["C", "4e", 0.0281, 0.5273, 0.6025], ["C", "4e", 0.0894, 0.0915, 0.9688], ["O", "4e", 0.3456, 0.6262, 0.4603], ["O", "4e", 0.347, 0.1606, 0.1665], ["I", "4e", 0.0634, 0.6194, 0.8967], ["I", "4e", 0.1251, 0.6805, 0.202], ["I", "4e", 0.4072, 0.1522, 0.4391], ["I", "4e", 0.4382, 0.0814, 0.7575]]}}, "values": {"formation_energy_eV_per_atom": -0.53, "energy_above_hull_meV_per_atom": 46, "cohesive_energy_eV_per_atom": 3.42, "band_gap_eV": 2.21, "gap_is_direct": false, "least_direct_gap_eV": 2.24, "density_g_per_cm3": 3.64, "volume_Å3_per_atom": 16.18, "magnetic_order": "none", "formation_energy_with_spin_orbit_eV_per_atom": -0.525, "band_gap_with_spin_orbit_eV": 1.92, "least_direct_gap_with_spin_orbit_eV": 1.92, "covalent_groups_of_non_metals_per_formula_unit": {"C4H12N2": 1, "H2O": 4}, "dimensions_of_bonding": 1, "is_polar": false, "nearest_neighbours_Å": {"H–O": 0.97, "N–H": 1.04, "H–C": 1.09, "H–I": 2.62, "Sb–I": 2.85}, "neighbours": {"N": "2 H at 1.04 and 1.05 Å (111° apart) and 2 C at 1.49 Å (C–N–C 111°)", "H1, H2, H5 and H6": "1 C at 1.09 Å", "H3 and H4": "1 N at 1.04 to 1.05 Å, facing 1 O at 1.76 to 1.86 Å (N–H···O 151 to 159°)", "H7 and H9": "1 O at 0.97 to 0.98 Å, facing 1 I at 2.62 to 2.70 Å (O–H···I 156 to 172°)", "H8": "1 O at 0.97 Å, facing 1 I at 2.95 Å (O–H···I 126°)", "H10": "1 O at 0.98 Å, facing 1 O at 1.94 Å (O–H···O 164°)", "Sb": "6 I at 2.85 to 3.27 Å [SbI₆ octahedron, uneven bonds, angles 84 to 96°]", "C1 and C2": "2 H at 1.09 Å (109° apart), 1 N at 1.49 Å and 1 C at 1.51 Å (N–C–C 110°)", "O1 and O2": "2 H at 0.97 to 0.98 Å (103 to 104° apart)", "I1": "2 Sb at 3.02 and 3.15 Å (90° apart)", "I2": "1 Sb at 2.85 Å", "I3": "1 H at 2.70 Å (bonded to another atom) and 2 Sb at 3.03 and 3.27 Å (Sb–I–Sb 90°)", "I4": "1 H at 2.62 Å (bonded to another atom) and 1 Sb at 2.93 Å"}, "lowest_mixture_of_other_formulas": [{"formula": "H2O", "space_group": "R-3", "share_of_atoms": 0.3, "formation_energy_eV_per_atom": -1.067, "structure_is_from": "the Materials Project"}, {"formula": "NH4I", "space_group": "P4/nmm", "share_of_atoms": 0.3, "formation_energy_eV_per_atom": -0.499, "structure_is_from": "the Materials Project"}, {"formula": "SbI3", "space_group": "R-3", "share_of_atoms": 0.2, "formation_energy_eV_per_atom": -0.367, "structure_is_from": "the Materials Project"}, {"formula": "CH4", "space_group": "I-43m", "share_of_atoms": 0.125, "formation_energy_eV_per_atom": -0.258, "structure_is_from": "the Materials Project"}, {"formula": "C", "share_of_atoms": 0.075}], "energy_above_that_mixture_meV_per_atom": 46}, "measured": ["Measured at 85 K: a = 7.315 Å, b = 12.948 Å, c = 13.810 Å and β = 94.56° (Bujak, Acta Crystallographica B, 2017; COD 2108105). The relaxed volume is 0.7% smaller. In the measured cell, the relaxed fractional coordinates put every atom but H within 0.11 Å of its measured place, and every H within 0.25 Å. A measured place of H is often rough, above all where it was found with X-rays, which hardly see H and put it too near the atom that it is bonded to.", "Measured: volume 16.30 Å³/atom (85 K, diffraction)."], "notes_on_the_results": {"notes": ["DFT reaches this structure both by itself and after a learned potential has taken the relaxation's first steps. No distortion of lower symmetry was looked for, except any that an order of spins or orbitals brings, so the crystal may be unstable against one.", "Through its 6 I, Sb shares edges with 2 Sb. That count leaves out N, C and O.", "The strongest bonds, judged by their lengths, form chains and separate C₄H₁₂N₂ and H₂O groups, and the shortest contact between those is H–O at 1.76 Å. Between atoms other than H it is N–O at 2.76 Å.", "The formation energy is relative to N₂ molecules, H₂ molecules, rhombohedral Sb, graphite, O₂ molecules and solid I₂.", "The relaxed crystal is itself among the listed phases, and the Materials Project or the COD lists a sample in its space group.", "No moments survive from a start with parallel spins.", "The band gap is indirect, from Γ to a point near k = (0.06, 0.35, 0.47). At their nearest, the two edges' k-points lie 0.28 Å⁻¹ apart. The least direct gap lies at Γ. Here k is in the reciprocal axes of the conventional cell.", "Its band edges weren't searched for again with spin–orbit coupling, so its gap with that may be too wide."]}, "run_times": {"relaxation_and_ground_state": ["The learned potential PET-MAD, first guess at the structure, which DFT may not use (80 atoms): 32 s on 4 vCPUs (AMD EPYC).", "r²SCAN+rVV10 single point, 3 runs (80 atoms): from 7 s (6 k-points) to 23 s (8 k-points, spin-polarised) on 16 vCPUs (AMD EPYC), summing to 49 s.", "r²SCAN+rVV10 relaxation, 4 runs (80 atoms): from 19 s (6 k-points, 8 steps) to 86 s (12 k-points, 10 steps) on 16 vCPUs, summing to 2.6 min.", "r²SCAN+rVV10 single point with band energies, 5 runs (80 atoms, 8 k-points): from 19 s (bands at 17 k-points) to 49 s (bands at 57 k-points) on 16 vCPUs (AMD EPYC), summing to 2.6 min.", "r²SCAN+rVV10+SOC single point with band energies (80 atoms, 6 k-points, bands at 14 k-points): 77 s on 16 vCPUs (AMD EPYC).", "Together these used 2.0 vCPU-hours."]}}